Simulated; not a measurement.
{"formula": "HfN", "space_group": "Fm-3m", "property": "the elastic constants, and the bulk, shear and Young's moduli", "method": {"name": "small strains, starting from the crystal as relaxed in LAK", "program": "VASP 6.6.1", "run_in": "LAK", "as_run": ["VASP strained the relaxed crystal, in LAK."], "in_general": "The cell is strained slightly along each independent direction, its atoms are relaxed, and the elastic constants are read from the stresses, in the ground state's own method and magnetic order. The moduli are Hill's means for a dense polycrystal at 0 K. They say how a perfect crystal gives at first, and nothing of when it yields or breaks. Our DFT code, VASP or ABINIT gives the forces and stresses, and our own scripts fit the constants to them. Outside our DFT code they also relax the atoms, and they correct VASP's stress for its cutoff."}, "notes": ["VASP strained the relaxed crystal, in LAK."], "structure": {"cell": {"a": 4.558}, "sites": [["Hf", "4a", 0, 0, 0], ["N", "4b", 0.5, 0.5, 0.5]], "relaxed_in": "LAK", "starting_structure": "a measured one from the Crystallography Open Database"}, "values": {"bulk_modulus_in_GPa": 279, "shear_modulus_in_GPa": 160, "Young's_modulus_in_GPa": 403}, "notes_on_the_results": {"notes": ["Elastic constants in GPa (atoms relaxed under strains of about 2%): C₁₁ = 601, C₁₂ = 119, C₄₄ = 121.", "A polycrystal, by Hill's mean: bulk modulus 279 GPa, shear modulus 160 GPa, Young's modulus 403 GPa, Poisson's ratio 0.26."]}, "run_times": {"this_calculation": ["The learned potential PET-OMat, finite-difference Hessian to precondition DFT's relaxation, 2 runs (2 atoms): 1 s each on 4 vCPUs (AMD EPYC).", "VASP, LAK relaxation in a fixed cell for the elastic constants, 2 runs (2 atoms, 25×25×25 k-mesh, 1 step): 2.2 to 2.6 min each on 16 vCPUs (AMD EPYC).", "Together these used 76 vCPU-minutes."]}}